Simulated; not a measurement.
{"formula": "KGdP2O7·2H2O", "space_group": "P2_1/c", "property": "lattice thermal conductivity", "of": {"temperature_K": 600}, "method": {"name": "the phonons' Boltzmann equation with three-phonon, four-phonon and isotope scattering but none by spins, and wave-like tunnelling between branches, on forces from r²SCAN", "program": "The DFT code, phono3py 4.13 and FourPhonon 1.3, with our own scripts for the force constants", "known_error": "In our tests near 300 K, some in PBEsol, crystals that were too anharmonic for this method or had imaginary modes came out at 0.3 to 4 times the measured value."}, "notes": ["The crystal is taken as perfectly ordered, and any mixing of its elements on one kind of site, as in a solid solution, would usually lower the conductivity, and greatly if their masses differ widely.", "The forces are those of the ferromagnetic state that was calculated, at 0 K. Heat that the spins carry is left out, and so is their scattering of phonons. That scattering would lower the lattice's part, above all where the spins are disordered. In our test at 300 K, MnF₂, MnO and MnTe, and NiO and Fe₂O₃ with a U, came out at 0.7 to 1.4 times their measured conductivities, but Cr₂O₃ at 3.4 times.", "An element's sites are numbered in the order in which the structure lists them.", "Wavevectors q are in the reciprocal axes of the conventional cell.", "The remaining notes are on the crystal's structure and ground state.", "The gap in r²SCAN is typically 20 to 30% too narrow, by our tests.", "r²SCAN can choose the wrong magnetic order, or give one to a crystal that really has none."], "caution": "Some of these results are doubtful; see the notes after them.", "values": {"conductivity_W_per_m_K": null}, "structure": {"cell": {"a": 7.76, "b": 10.51, "c": 10.229, "beta": 93.01}, "sites": [["K", "4e", 0.2514, 0.2213, 0.1512], ["Gd", "4e", 0.2518, 0.6187, 0.3316], ["H", "4e", 0.1566, 0.6052, 0.0423], ["H", "4e", 0.291, 0.0076, 0.5441], ["H", "4e", 0.4219, 0.0776, 0.368], ["H", "4e", 0.4629, 0.192, 0.4577], ["P", "4e", 0.0316, 0.654, 0.6236], ["P", "4e", 0.3921, 0.6045, 0.6668], ["O", "4e", 0.0414, 0.7357, 0.2187], ["O", "4e", 0.0609, 0.6958, 0.4842], ["O", "4e", 0.1306, 0.0758, 0.8652], ["O", "4e", 0.1912, 0.5587, 0.666], ["O", "4e", 0.2259, 0.5497, 0.0991], ["O", "4e", 0.3772, 0.1252, 0.441], ["O", "4e", 0.4147, 0.7123, 0.765], ["O", "4e", 0.4253, 0.6461, 0.528], ["O", "4e", 0.4894, 0.014, 0.2122]], "relaxed_in": "r²SCAN", "starting_structure": "a calculated one from the Materials Project"}, "ground_state": {"method": "r²SCAN", "program": "dft", "energy_above_hull_meV_per_atom": 21, "magnetic_order": "ferromagnetic", "kind_of_order_is_decided_in_this_method": false}, "notes_on_the_results": {"notes": ["The conductivity isn't settled, since at 600 K the calculated widths of its phonons are on average 73.9% of their frequencies, counting none as over 100%, and we trust this perturbation theory only up to 8%. Without four-phonon scattering, whose calculated rates are unsure once they are so high, the mean width would be 17.1%. The fitted force constants give no imaginary phonon.", "The solution itself came to 1.68 W/(m K), as a mean over directions. That and the figures below may be far off, and count as no values. In our tests, crystals that were too anharmonic mostly came out at 0.4 to 0.9 times their measured conductivities, but CuI at 4 times. The force constants were fitted to the forces in 70 randomly displaced supercells, with Born charges found by perturbation theory with PBEsol, on the crystal as relaxed in that.", "By direction, the solution came to 1.45 W/(m K) along a, 1.84 along b and 1.76 along c.", "The heat capacity is 2.67 MJ/(m³ K). In displacements as large as classical thermal motion's, the cubic forces are 22% of the harmonic ones. The strongest bonds set that figure, which says little of a loosely held atom. Over all the modes, most of which carry little heat, the phonons' widths are on average 73.9% of their frequencies, and would be 17.1% without four-phonon scattering. Four-phonon collisions make 65% of the scattering of those that carry the heat.", "Half of the heat is carried by phonons below 169 cm⁻¹, and nine tenths below 1185, in a spectrum that reaches 3732 and whose widest gap runs from 1698 to 3378. Half is carried by free paths of over 0.09 nm, in modes that hold 2.9% of the heat capacity. Half is carried by phonons that are faster than 1.1 km/s, and half by those that live longer than 0.08 ps. These medians follow whichever modes still carry the heat, so more scattering can raise them.", "By frequency, in steps of 200 cm⁻¹ from zero, the shares of the heat are 54, 11, 1, 1, 13, 15 and 5%. By branch, counted from the lowest at each wavevector, the first 6 carry 3, 5, 5, 7, 4 and 1%, and the other 198 together 75%.", "These are the 8 modes with the largest shares of the heat on this mesh of 45 wavevectors, each with its number of equivalent wavevectors, its frequency, speed and lifetime, and their joint share: branch 4 at q = (1/5, 0, 0), ×2, 38 cm⁻¹, 3.2 km/s, 0.15 ps, 4.3%; branch 2 at q = (0, 0, 1/3), ×2, 26 cm⁻¹, 2.2 km/s, 0.11 ps, 2.1%; branch 1 at q = (0, 0, 1/3), ×2, 25 cm⁻¹, 2.1 km/s, 0.12 ps, 2.1%; branch 156 at q = (1/5, 1/3, 0), ×4, 883 cm⁻¹, 2.6 km/s, 0.09 ps, 1.8%; branch 3 at q = (0, 1/3, 0), ×2, 31 cm⁻¹, 2.7 km/s, 0.05 ps, 1.5%; branch 4 at q = (1/5, 1/3, 0), ×4, 40 cm⁻¹, 2.1 km/s, 0.05 ps, 1.4%; branch 5 at q = (1/5, 0, 1/3), ×2, 53 cm⁻¹, 2.6 km/s, 0.07 ps, 1.4%; branch 2 at q = (1/5, 0, 0), ×2, 20 cm⁻¹, 2.5 km/s, 0.08 ps, 1.3%. The modes nearest Γ also stand for the longer waves that the mesh misses, so their shares, and those of the lowest frequencies, depend on the mesh. The four-phonon rates are sampled at random, so the lifetime and share of a mode that is scattered mostly that way can be far off.", "It would be 4% higher without four-phonon scattering, the same with one isotope of each element, and the same by relaxation times, which treat every collision as resisting the flow. Tunnelling between modes gives 99% of it, or 1.7 W/(m K), which is left out of the shares of the heat above. In grains of 100 nm, whose walls scatter every phonon, it is 1.68 W/(m K), or 100% as much. That includes 1.7 W/(m K) of tunnelling, which was calculated again with the walls' scattering added to the modes' widths. Of the heat in those grains, tunnelling aside, half is carried below 169 cm⁻¹ and nine tenths below 1185, and the lowest three branches carry 13%. With tunnelling, the conductivity within such a grain is 1.45 W/(m K) along a, 1.84 along b and 1.76 along c. Tunnelling isn't calculated again for the mean values without four-phonon scattering and with one isotope of each element, but is held at 1.7 W/(m K).", "By the fitted force constants, the lowest optical mode at Γ is 28 cm⁻¹, with 50% of its kinetic energy on O (16% on O1 and 12% on O2), 27% on K and 17% on Gd; and the lowest mode of the waves that double the cell, at q = (0, 1/2, 0), is 22 cm⁻¹, with 55% of its kinetic energy on O (13% on O2 and 12% on O3), 22% on Gd and 15% on K. Under 40 cm⁻¹ the fit can be off by tens of cm⁻¹, and can hide a weak instability. A mode can be low because its atoms are heavy, so these shares needn't show which atom is held most loosely.", "At 600 K its phonons are strongly damped. Heat then also shifts their frequencies, which is left out, and can change the value by a third or more. The widths and the four-phonon share may be too high, and the conductivity too low, since the crystal has stiff bonds, with phonons up to 3732 cm⁻¹, and where such bonds swing, as in a molecular ion, this method can overstate four-phonon scattering. Hydrogen's zero-point motion is large, and its effect on the force constants is left out. In our test, r²SCAN gave LiH 1.5 times its measured conductivity, and NaH 3 times a pressed pellet's.", "In its harmonic spectrum, by frozen waves, a mode at Γ or on the zone's boundary is too soft, beside the calculation's noise, to be sure of its frequency or that it's real.", "The remaining notes are on the crystal's structure and ground state.", "Learned potentials relaxed some other structures of this formula and put them higher, and DFT didn't calculate them, so one may still be lower.", "The magnetic order is undecided, since the lowest states are too close to rank with confidence."]}, "run_times": {"this_property": ["Drawing of randomly displaced supercells: 18 s on 4 vCPUs (Intel Xeon).", "r²SCAN single point, 74 runs (spin-polarised): from 27 s (272 atoms, 1 k-point) to 7.6 min (340 atoms, 4 k-points) on 16 vCPUs, summing to 2.1 h.", "PBEsol single point, 2 runs (68 atoms, spin-polarised): 21 s (12 k-points) and 52 s (54 k-points) on 16 vCPUs (Intel Xeon).", "PBEsol relaxation (68 atoms, 12 k-points, spin-polarised, 14 steps): 73 s on 16 vCPUs (Intel Xeon).", "PBEsol single point with band energies, 2 runs (68 atoms, 54 k-points, spin-polarised): 1.9 min (bands at 24 k-points) and 1.9 min (bands at 61 k-points) on 16 vCPUs (Intel Xeon).", "PBEsol DFPT permittivity and Born charges with their ground state (68 atoms, 12 k-points, further k-points of its own for the field's response, spin-polarised): 4.3 min on 16 vCPUs (Intel Xeon).", "phono3py and FourPhonon, phonon Boltzmann transport with three-phonon scattering and randomly sampled four-phonon processes, after a fit of force constants to given forces (68 atoms, 45 three-phonon q-points): 49 min on 32 vCPUs (Intel Xeon).", "Together these used 63 vCPU-hours."]}}